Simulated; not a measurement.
{"formula": "BaCdOSe", "space_group": "P6_3mc", "property": "band gap", "method": {"name": "HSE06, without phonons or spin–orbit coupling, but for the values that name the coupling", "program": "dft", "known_error": "In our tests on 150 semiconductors to which it gave 1 to 4 eV, HSE06 missed the measured gap by 0.3 eV on average, and was up to about 1 eV too narrow in ionic ones."}, "notes": ["The change that spin–orbit coupling makes to the gap is from HSE06 made self-consistent with it.", "In our tests on 16 gaps under 4 eV, HSE06 with the coupling was 0.2 eV narrower than measured on average, and it can be 1 eV narrower in an ionic crystal."], "values": {"band_gap_eV": 2.66, "gap_type": "direct", "valence_top_at": "Γ", "conduction_bottom_at": "Γ", "least_direct_gap_eV": 2.66, "band_gap_with_spin_orbit_eV": 2.53, "least_direct_gap_with_spin_orbit_eV": 2.53}, "structure": {"cell": {"a": 4.292, "c": 12.529}, "sites": [["Ba", "2b", "1/3", "2/3", 0], ["Cd", "2a", 0, 0, 0.2236], ["O", "2a", 0, 0, 0.0545], ["Se", "2b", "1/3", "2/3", 0.3032]], "relaxed_in": "r²SCAN+rVV10", "starting_structure": "a calculated one from the Open Quantum Materials Database"}, "ground_state": {"method": "r²SCAN+rVV10", "program": "dft", "energy_above_hull_meV_per_atom": 0, "band_gap_eV": 2.11, "magnetic_order": "none"}, "run_times": {"this_property": ["HSE06 single point with band energies (8 atoms, 54 k-points, bands at 3 k-points): 18 s on 16 vCPUs (AMD EPYC).", "r²SCAN+SOC single point with band energies (8 atoms, 50 k-points, with a search for the band edges over many further k-points): 5 s on 16 vCPUs (AMD EPYC).", "HSE06+SOC single point (8 atoms, 54 k-points): 4.4 min on 16 vCPUs (Intel Xeon).", "r²SCAN single point, 2 runs (8 atoms): 5 s (54 k-points) and 7 s (243 k-points) on 4 vCPUs (AMD EPYC).", "r²SCAN single point with band energies, 2 runs (8 atoms, 54 k-points): 9 s (bands at 48 k-points) and 14 s (bands at 3 k-points) on 4 vCPUs.", "Together these used 79 vCPU-minutes."]}}